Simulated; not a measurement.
{"formula": "CaMg2BiP", "space_group": "P3m1", "property": "infrared spectrum", "method": {"name": "r²SCAN+rVV10, from the harmonic vibrations at Γ and the Born charges, with the response to a field in r²SCAN", "program": "dft", "known_error": "In our tests of r²SCAN on 200 measured infrared and Raman lines of 41 crystals, half of the frequencies were within 1.6% and nine in ten within 7%, soft ones worst, but no intensity was compared with a measurement."}, "notes": ["By symmetry, the optical modes are 4A1 + 4E, seen in both Raman and infrared spectra.", "Only a few kinds of bond are examined in naming a mode's motion, so it may also stretch others.", "The lines are at their harmonic, transverse frequencies. Stability away from Γ wasn't calculated. Intensities are areas, averaged over directions and for a mole of the formula as it's written. A relative one has the largest as 100. Brackets give the direction of the field that is absorbed. Only the main shares of the kinetic energy are given.", "The remaining notes are on the crystal's structure and ground state.", "Without spin–orbit coupling, the gap in r²SCAN+rVV10 of a compound of Pb, Bi or Po can be far wider than the real one, as it is in PbTe and Bi₂Te₃.", "With spin–orbit coupling a gap in r²SCAN+rVV10 is usually too narrow, so it needn't be nearer the real one than the gap without."], "caution": "Some of these results are doubtful; see the notes after them.", "values": {"infrared_active_lines": 8, "strongest_line_cm-1": 251, "its_intensity_km_per_mol": 1049, "total_intensity_km_per_mol": 2276, "highest_polar_longitudinal_frequency_cm-1": 333, "lines": [{"frequency_cm-1": 106, "symmetry": "E (⊥ c)", "relative_intensity": 1, "raman_active": true, "kinetic_energy": "P 33%, Bi 29%, Mg 23%"}, {"frequency_cm-1": 144, "symmetry": "A1 (∥ c)", "relative_intensity": 15, "raman_active": true, "kinetic_energy": "Ca 35%, Bi 35%, Mg 21%"}, {"frequency_cm-1": 154, "symmetry": "E (⊥ c)", "relative_intensity": 26, "raman_active": true, "kinetic_energy": "Ca 72%"}, {"frequency_cm-1": 204, "symmetry": "A1 (∥ c)", "relative_intensity": 32, "raman_active": true, "kinetic_energy": "P 48%, Ca 28%, Mg 22%"}, {"frequency_cm-1": 239, "symmetry": "A1 (∥ c)", "relative_intensity": 0, "raman_active": true, "kinetic_energy": "Mg 79%, Ca 20%"}, {"frequency_cm-1": 251, "symmetry": "E (⊥ c)", "relative_intensity": 100, "raman_active": true, "kinetic_energy": "Mg 70%, P 25%", "motion": "stretches Mg–P"}, {"frequency_cm-1": 263, "symmetry": "E (⊥ c)", "relative_intensity": 11, "raman_active": true, "kinetic_energy": "Mg 79%, P 18%", "motion": "stretches Mg–P"}, {"frequency_cm-1": 299, "symmetry": "A1 (∥ c)", "relative_intensity": 32, "raman_active": true, "kinetic_energy": "Mg 63%, P 33%", "motion": "stretches Mg–P"}]}, "structure": {"cell": {"a": 4.475, "c": 7.311}, "sites": [["Ca", "1a", 0, 0, 0], ["Mg", "1b", "1/3", "2/3", 0.3309], ["Mg", "1c", "2/3", "1/3", 0.5899], ["Bi", "1b", "1/3", "2/3", 0.7403], ["P", "1c", "2/3", "1/3", 0.2336]], "relaxed_in": "r²SCAN+rVV10", "starting_structure": "a calculated one from the Open Quantum Materials Database"}, "ground_state": {"method": "r²SCAN+rVV10", "program": "dft", "energy_above_hull_meV_per_atom": 65, "magnetic_order": "none"}, "notes_on_the_results": {"notes": ["The Born charges, as means over directions and each element's atoms, are 2.41 for Ca, 1.75 for Mg, −2.65 for Bi and −3.26 for P. A line's dipole needn't follow from the mean Born charges, since their principal values run from 1.44 to 2.13 for Mg.", "Spin–orbit coupling more than halves the gap in r²SCAN+rVV10, so these values, which leave it out, may be far off."]}, "run_times": {"this_property": ["r²SCAN+rVV10 finite-difference Γ-point phonons with their ground state (5 atoms, 240 k-points): 22 s on 16 vCPUs (AMD EPYC).", "r²SCAN DFPT permittivity and Born charges with their ground state (5 atoms, 240 k-points, 648-point k-mesh for the density and further k-points of its own for the field's response): 27 s on 16 vCPUs (AMD EPYC).", "Together these used 13 vCPU-minutes."]}}